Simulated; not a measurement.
{"formula": "LaYPd4Ga2", "space_group": "P-6m2", "property": "plasma frequency and Fermi velocity", "method": {"name": "r²SCAN", "program": "The DFT code and BoltzTraP2 26.3.1", "known_error": "In our tests on 28 metals, its plasma frequencies missed the measured ones by 13% in the median and were mostly too high, most of all in the magnets Fe and FeSn, at 1.7 and 2.6 times the measured."}, "notes": ["BoltzTraP2 interpolated the bands from 288 irreducible k-points. The sums over the Fermi surface are at 300 K, without spin–orbit coupling. The plasma frequency is Drude's, unscreened. All electrons are taken to have one mean free path λ, which isn't calculated. Correlations that make electrons heavier are left out."], "caution": "The crystal's structure or ground state is in some doubt; see the notes after the results.", "structure": {"cell": {"a": 4.404, "c": 9.322}, "sites": [["La", "1a", 0, 0, 0], ["Y", "1d", "1/3", "2/3", 0.5], ["Pd", "2g", 0, 0, 0.3342], ["Pd", "2h", "1/3", "2/3", 0.1873], ["Ga", "2i", "2/3", "1/3", 0.2634]], "relaxed_in": "r²SCAN", "starting_structure": "a calculated one from the Open Quantum Materials Database"}, "values": {"plasma_frequency_eV": 4.73, "rms_fermi_velocity_1e5_m_per_s": 5.94, "resistivity_times_mean_free_path_1e-16_ohm_m2": 13.9, "lowest_plasma_frequency_eV": 3.23, "highest_plasma_frequency_eV": 5.33, "resistivity_times_mean_free_path_along_best_axis_1e-16_ohm_m2": 11.3, "resistivity_times_mean_free_path_along_worst_axis_1e-16_ohm_m2": 26.1}, "ground_state": {"method": "r²SCAN", "program": "dft", "energy_above_hull_meV_per_atom": 22, "magnetic_order": "none"}, "notes_on_the_results": {"notes": ["The plasma frequency is 5.33 eV in the ab plane and 3.23 along c, with a root mean square of 4.73. On their own k-mesh, these sums have 0.48 states per eV and atom at the Fermi level.", "The resistivity times λ is 11.3 × 10⁻¹⁶ Ω m² in the ab plane and 26.1 along c, with a harmonic mean of 13.9.", "The remaining notes are on the crystal's structure and ground state.", "Another structure of this formula, one built by analogy with a form of CeYPd₄Ga₂, in space group Pmc2_1, lies 16 meV per atom below the crystal."]}, "run_times": {"this_property": ["r²SCAN single point with band energies, 2 runs (8 atoms, 405 k-points): 18 s (bands at 48 k-points) and 26 s (bands at 108 k-points) on 4 vCPUs (AMD EPYC).", "r²SCAN single point with band energies, 3 runs (8 atoms, 405 k-points): from 14 s (bands at 288 k-points) to 21 s (bands at 320 k-points) on 16 vCPUs (AMD EPYC), summing to 55 s.", "BoltzTraP2, band interpolation and Boltzmann transport, 3 runs (8 atoms, 6 bands): from 5 s (108 irreducible k-points) to 8 s (288 irreducible k-points) on 4 vCPUs (AMD EPYC), summing to 19 s.", "Together these used 19 vCPU-minutes."]}}